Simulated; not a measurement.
{"film": "amorphous In–Ga–Zn oxide (In:Ga:Zn = 10:1:1)", "defect": "an oxygen vacancy", "method": "Plane-wave PAW DFT in VASP 6.6.1, with the potentials In_d, Ga_d_GW, Zn, O and H, at 450 eV, in a periodic amorphous cell of about 72 metal atoms, made self-consistent at the one k-point (¼, ¼, ¼). Each run begins with a rough one in PBEsol, which in a charged cell gives a BRMIX warning, as it starts from neutral atoms. Every run is a single point at a structure that r²SCAN relaxed in our DFT code, in a cell that a learned potential had quenched. A defect's structure is a minimum from a search about one site. It needn't be the lowest there, nor its charge the stable one. The cell has one defect for about 100 O, and a uniform background cancels any charge. Its O are matched to the perfect film's by the least movement, which also names any vacant site, and a distance from the defect is from the nearest of that site and its H. r²SCAN and LAK are meta-GGAs, and HSE06 is a screened hybrid. A shift is a core electron's binding energy, as XPS sees it, less its element's mean in the perfect cell. An initial-state shift has no hole, and is that of the depth of r²SCAN's 1s level, for the metals too. A shift with the hole comes from the cost in total energy of taking an electron from one atom's O 1s, In 3d, Ga 2p or Zn 2p shell and out of the cell, while the valence electrons relax, without spin, and the atoms and the other core electrons are held. That cost less the 1s level's depth is set against its mean over eight O, or two atoms of that metal, drawn at random from the perfect cell, and the difference is added to the initial-state shift. A defect's cell is aligned with the perfect one on the levels of the half of the atoms that lie furthest from the defect. The atoms described are any hydroxyl's O, the nearest metal to any H on metal and, where electrons are trapped, the nearby metal or pair of metals whose spheres gain most s electrons in r²SCAN. Beside an H, those must also match the metals that hold the electrons in our DFT code. If that leaves no O or no metal, the most changed one is added, which is that within 4 Å whose 1s level the defect moves most, up or down. In, Ga and Zn count as bonded to O within 2.65, 2.35 and 2.5 Å, and to H within 2.45, 2.2 and 2.25, and H to O within 1.3.", "film's_making": "The film is modelled by 7 cubic, periodic and stoichiometric cells of 177 atoms, with no surface and no hydrogen of their own. A learned potential cooled each from a melt, at 30 K/ps from 1,900 to 700 K, at no pressure. Most compositions were cooled more slowly, but those like this one then tend to crystallise. 1 more of this film's cells was dropped for beginning to crystallise. r²SCAN relaxed the cells to zero pressure, though a cube keeps a shear stress of about 1 GPa, and aged them: it put a vacancy (neutral, and +2) or a proton at each O, or a hydride beside each metal atom, relaxed, undid that and relaxed again, and kept any form that was over 0.04 eV lower with no O–O or metal–metal bond. A wider search can still find lower ones. A sputtered or ALD film isn't made so, and its structure may differ.", "known_errors": "An initial-state shift can have the wrong sign beside a defect: in our first 450 or so defects, r²SCAN's hole added 0.4 to 1.0 eV at a hydroxyl, and took 0.3 to 1.0 eV from a metal with trapped electrons, 0.2 ± 0.1 from a hydride's metal and 0.1 ± 0.2 from an O beside a vacancy. Beside a charged defect that was alone, with no free carriers, the shifts would be roughly 0.2 eV higher for each positive charge and lower for each negative one, which can be 100% of them, and that isn't added. The few drawn atoms leave the zero of the shifts with a hole unsure by about 0.04 eV, or 8% of a shift of 0.5 eV. In five defects' cells, a cutoff of 600 eV or four k-points moved r²SCAN's shifts by at most 0.01 eV, or 2% of their mean size. Between gases, such shifts were within about 5% of those of PySCF with all electrons, though each metal had only two or three gases. No larger cell was tried, and no second code has repeated a film.", "lab_check": "Against hydroxyls' measured O 1s shifts in eight crystalline hydroxides and oxyhydroxides, r²SCAN's were 14% (0.16 eV) off on average, mostly too small, which passes our bar of 25%. LAK's and HSE06's were 12% off. In amorphous InGaZnO₄, ZnGa₂O₄ and ZnAl₂O₄, seven separations of O 1s from a metal's line, less the same in that metal's own oxide, were 92% (0.23 eV) off in r²SCAN, which misses that bar, though the sources themselves scatter by 0.1 to 0.3 eV. The shifts of metal–metal bonds in GaSe and InSe had the right sign and were 33% too small, but are too few for a test. No shift at a vacancy or a hydride was checked.", "series": "XPS shifts: oxygen vacancies in amorphous In–Ga–Zn oxide (In:Ga:Zn = 10:1:1)", "cell": {"name": "cell 4, site 130", "atoms_with_no_defect": "In60 Ga6 Zn6 O105", "side_Å": 13.36, "film's_density_g/cm³": 6.57}, "charge": "+2", "metals_about_the_vacant_site_in_the_perfect_film": "In3Zn", "atoms_within_4_Å_of_the_defect_or_described_below,_by_their_numbers_in_this_cell,_xyz_in_Å": "the vacant site: 0.00 0.00 0.00; In 39: 1.07 1.41 -1.42; Zn 70: -2.08 -0.55 0.72; O 124: -1.25 0.85 1.75; In 5: 0.50 -2.07 -1.03; O 143: 1.59 1.73 0.69; O 133: -1.33 -2.13 -0.08; O 169: 1.56 -0.57 -2.00; In 18: 0.77 0.89 2.44; O 138: -2.73 0.36 -1.02; O 78: 2.33 -1.85 0.23; O 134: -0.41 2.95 -0.73; O 172: 1.30 -1.04 2.66; Zn 71: -1.57 2.59 0.86; O 175: -0.25 1.48 -3.08; O 142: -0.96 -1.76 -2.86; In 9: -2.85 -1.85 -1.78; In 23: -2.21 1.95 -2.61", "about_this_form": ["A wider search in r²SCAN has since found a lower form at this site and charge."], "atoms": [{"line": "O 1s of atom 169", "is": "the most changed O within 4 Å", "neighbours_(and_how_many_O_each_metal_has)": "In at 2.07 Å (5 O), In at 2.12 Å (5 O), In at 2.16 Å (5 O)", "from_the_defect_Å": 2.6, "in_the_perfect_film": "In at 2.08 Å (5 O), In at 2.14 Å (6 O), In at 2.25 Å (6 O)", "moved_from_there_Å": 0.28, "initial-state_shift_in_r²SCAN_eV": 0.54, "of_which_the_change_from_the_perfect_film_eV": 0.69, "shift_with_the_hole_eV": {"r²SCAN": 0.37, "LAK": 0.38, "HSE06": 0.43}}, {"line": "In 3d of atom 39", "is": "the most changed metal within 4 Å", "neighbours": "O at 2.06, 2.12, 2.13, 2.19 and 2.24 Å; nearest metal In at 3.23 Å", "from_the_defect_Å": 2.27, "in_the_perfect_film": "O at 2.10, 2.11, 2.16, 2.25, 2.26 and 2.36 Å; nearest metal In at 3.21 Å", "moved_from_there_Å": 0.18, "initial-state_shift_in_r²SCAN_eV": 0.58, "of_which_the_change_from_the_perfect_film_eV": 0.69, "shift_with_the_hole_eV": {"r²SCAN": 0.48, "LAK": 0.49, "HSE06": 0.54}}], "other_atoms_within_4_Å": {"columns": "the atom (and its neighbours), its distance from the defect in Å, its initial-state shift in r²SCAN, and the change in that from the perfect film, in eV", "rows": ["Zn 70 (4 O, was 5 O) 2.27 0.36 0.56", "O 124 (In2Zn2) 2.31 0.70 0.52", "In 5 (5 O, was 6 O) 2.36 0.87 0.69", "O 143 (In3Zn) 2.45 0.93 0.57", "O 133 (In3Zn) 2.51 0.60 0.65", "In 18 (4 O, was 5 O) 2.71 0.93 0.57", "O 138 (In3Zn) 2.94 0.55 0.26", "O 78 (In4) 2.99 -0.10 0.29", "O 134 (In3Zn) 3.07 0.68 0.37", "O 172 (In3) 3.14 0.26 0.24", "Zn 71 (4 O) 3.15 0.44 0.16", "O 175 (In4) 3.43 0.44 0.23", "O 142 (In4) 3.49 0.81 0.30", "In 9 (6 O) 3.84 0.28 0.33", "In 23 (5 O) 3.93 0.27 0.11"]}, "initial-state_shifts_in_r²SCAN_of_the_cell's_104_O": {"mean_change_from_the_perfect_film_of_the_10_within_4_Å_eV": 0.41, "greatest_eV": {"here": 0.93, "at_the_same_sites_in_the_perfect_film": 0.85}, "number_over_+0.8_eV": {"here": 3, "at_the_same_sites_in_the_perfect_film": 1}}, "rough_addition_to_the_shifts_beside_the_defect_if_it_were_alone,_with_no_background_or_free_carriers,_as_a_point_charge_in_the_film's_calculated_static_permittivity_eV": 0.34, "mean_seconds_for_one_hole_on_16_vCPUs,_with_the_last_two_starting_from_r²SCAN's_orbitals": {"the start in PBEsol": 242, "r²SCAN": 350, "LAK": 547, "HSE06": 2376}, "run_times": ["r²SCAN ground state, with core levels and field gradients, in VASP, 2 runs (176 to 177 atoms): 661 to 1,009 s each on 16 vCPUs (AMD EPYC, Intel Xeon).", "single points with a core hole in r²SCAN, then LAK, then HSE06, in VASP, 2 runs (176 atoms): 3,514 to 3,517 s each on 16 vCPUs (AMD EPYC, Intel Xeon).", "LAK ground state, with core levels and field gradients, in VASP (176 atoms): 692 s on 16 vCPUs (Intel Xeon).", "HSE06 ground state, with core levels and field gradients, in VASP (176 atoms): 1,979 s on 16 vCPUs (Intel Xeon)."]}